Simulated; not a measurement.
{"formula": "AuAsO4", "space_group": "C2/c", "property": "surface energy and band edges", "of": {"face": "(1 1 -1)", "termination": "O (out of AsO2), with AsO (out of AsO2) at 1.51 Å and O at 1.64 Å beneath it as cut"}, "method": {"name": "r²SCAN on a slab, with HSE06 for the band edges that are marked so", "program": "dft", "known_error": "In our tests on ten faces, ionisation energies were on average 0.4 eV off in HSE06 and 0.8 in r²SCAN, and up to 1.1 and 1.7 too low (MgO), and seven faces' affinities 0.3 and 0.4 eV off on average, and up to 0.9 and 1.2; the surface energy is untested."}, "notes": ["The cut isn't flat, but goes round some atoms.", "The cut breaks 4.5 Au–O (1.99 Å) bonds per nm², for the two new faces together.", "The slab is bare and stoichiometric. A learned potential (PET-OMat) chose its cut and starting positions, from which r²SCAN relaxed it, with its middle held. A reconstruction may have been missed.", "The values leave out spin–orbit coupling.", "The remaining notes are on the crystal's structure and ground state.", "In our tests on compounds of Rh, Ir, Pd, Pt or Au with oxygen or a halogen, the gap in r²SCAN was typically 30 to 50% narrower than HSE06's, which may itself be too wide."], "caution": "Some of these results are doubtful; see the notes after them.", "values": {"surface_energy_J_per_m2": 0.54, "ionisation_energy_eV": 7.99, "electron_affinity_eV": 5.62, "ionisation_energy_hse06_eV": 8.93, "electron_affinity_hse06_eV": 5.21, "gap_at_face_eV": 2.37, "tensile_surface_stress_averaged_over_directions_N_per_m": -0.3, "outer_atoms_move_out_from_slab_middle_A": {"O": -1.03}}, "structure": {"cell": {"a": 8.031, "b": 5.879, "c": 7.849, "beta": 96.33}, "sites": [["Au", "4c", 0.25, 0.25, 0], ["As", "4e", 0, 0.0658, 0.25], ["O", "8f", 0.0212, 0.2291, 0.0743], ["O", "8f", 0.1808, 0.0861, 0.7826]], "relaxed_in": "r²SCAN", "starting_structure": "a calculated one from the Materials Project", "slab": {"atoms": 60, "thickness_A": 20.8, "surface_cell": {"a": 4.98, "b": 8.91, "gamma": 84.8}}}, "ground_state": {"method": "r²SCAN", "program": "dft", "energy_above_hull_meV_per_atom": 0, "magnetic_order": "none"}, "notes_on_the_results": {"notes": ["Relaxing moves O atoms by up to 1.4 Å, so the values are of a face that has rearranged, and may no longer end as it was cut."]}, "run_times": {"this_property": ["The learned potential PET-OMat, first guess at the structure, which DFT may not use (12 atoms): 11 s on 4 vCPUs (AMD EPYC).", "The learned potential PET-OMat, screening and relaxations of candidate slabs, 3 runs (at most 128 atoms): from 2.0 min (1 face) to 13 min (14 faces) on 16 vCPUs, summing to 18 min.", "r²SCAN relaxation in a fixed cell, 7 runs (cell with vacuum): from 19 s (36 atoms, 8 k-points, 5 steps) to 10 min (144 atoms, 15 k-points, 10 steps) on 16 vCPUs (AMD EPYC), summing to 19 min.", "r²SCAN single point, 13 runs: from 15 s (36 atoms, 6 k-points, cell with vacuum) to 5.3 min (72 atoms, 49 k-points, cell with vacuum) on 16 vCPUs (AMD EPYC), summing to 20 min.", "r²SCAN single point, 3 runs (12 atoms): from 8 s (72 k-points) to 11 s (81 k-points) on 4 vCPUs (AMD EPYC), summing to 30 s.", "r²SCAN single point with band energies, 3 runs (cell with vacuum): from 55 s (60 atoms, 15 k-points, bands at 29 k-points) to 9.0 min (144 atoms, 28 k-points, bands at 17 k-points) on 16 vCPUs (AMD EPYC), summing to 11 min.", "r²SCAN single point with band energies (12 atoms, 48 k-points, bands at 1 k-point): 8 s on 4 vCPUs (AMD EPYC).", "HSE06 single point with band energies (12 atoms, 48 k-points, bands at 3 k-points): 28 s on 16 vCPUs (AMD EPYC).", "HSE06 single point, 2 runs (6 k-points, cell with vacuum): 11 min (36 atoms) and 22 min (48 atoms) on 16 vCPUs (AMD EPYC).", "HSE06 single point (96 atoms, 6 k-points, cell with vacuum): 2.6 h on 32 vCPUs (AMD EPYC).", "Together these used 110 vCPU-hours.", "These runs were for 4 cuts of its faces together."]}}